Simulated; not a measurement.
{"formula": "ScWN3", "space_group": "R3c", "property": "large polarons", "method": {"name": "r²SCAN, by Fröhlich's model and Feynman's solution of it, from the band masses, the Born charges and the vibrations at Γ", "program": "dft", "known_error": "In our tests on six simple semiconductors and halides, the electrons' coupling lay within 20% of the value that follows from measurements in five (listed by Devreese, arXiv:cond-mat/0004497) and was half of it in CuCl (whose measured phonon we took from memory), and holes, edges of d or f bands and compounds of Pb, Bi or Po weren't tested."}, "notes": ["Spin–orbit coupling is left out. Where an edge is made of the levels of W, other than s levels, it can change that carrier's mass severalfold, and the other values change with the mass.", "Masses are in electron masses, at the polar phonons' energy from each band edge, and α is the Fröhlich coupling. The model leaves out short-range forces, which can trap a carrier whatever its α.", "Here k is in the reciprocal vectors of the cell that is given.", "The remaining notes are on the crystal's structure and ground state.", "The gap in r²SCAN is typically 20 to 30% too narrow, by our tests.", "With spin–orbit coupling a gap in r²SCAN is usually too narrow, so it needn't be nearer the real one than the gap without."], "caution": "Some of these results are doubtful; see the notes after them.", "structure": {"cell": {"a": 5.318, "c": 14.16}, "sites": [["Sc", "6a", 0, 0, 0], ["W", "6a", 0, 0, 0.2207], ["N", "18b", 0.0545, 0.3402, 0.2782]], "relaxed_in": "r²SCAN", "starting_structure": "a calculated one from the Alexandria database"}, "values": {"electron_frohlich_coupling": 0.809, "electron_polaron_binding_meV": 64, "electron_polaron_mass_m_e": 0.74, "hole_frohlich_coupling": null, "hole_polaron_binding_meV": null, "hole_polaron_mass_m_e": null, "mean_longitudinal_polar_phonon_meV": 79}, "ground_state": {"method": "r²SCAN", "program": "dft", "energy_above_hull_meV_per_atom": 49, "magnetic_order": "none"}, "notes_on_the_results": {"notes": ["ε∞ is 11.28 and ε₀ is 67.4, and 1/ε∞ − 1/ε₀, as a mean over directions, is 0.0726. The longitudinal polar modes that screen most lie between 49 and 107 meV.", "Electrons, at a point near k = (0.31, 0.31, 0.01): the conductivity mass is 0.63, and α uses ⟨√m⟩² = 0.69. Summed over the polar modes, α is 0.81, and with a mean phonon of 79 meV the length √(ħ/2mω) is 8.3 Å. The polaron is bound by 64.5 meV, and its mass is 0.74. With the band's anisotropy, the coupling is taken to add to the polaron's mass as α = 0.90 would in a round band. By direction and band, the masses run from about 0.41 to 1.8 or more, so one mass stands for them only roughly.", "Holes, at a point near k = (0.38, 0, 0.29): the conductivity mass is 1.5, and α uses ⟨√m⟩² = 2.1. Summed over the polar modes, α is 1.39, and with a mean phonon of 80 meV the length √(ħ/2mω) is 4.8 Å. That is only a few atomic spacings, so the model's values are rough. The polaron is bound by 113 meV, and its mass is 2.1. With the band's anisotropy, the coupling is taken to add to the polaron's mass as α = 1.68 would in a round band. By direction and band, the masses run from about 0.92 to 8.2 or more, so one mass stands for them only roughly. None of these numbers for the holes counts as a value, since in r²SCAN another valley at a point near k = (0.36, 0.36, 0), or a flat stretch of the band, lies within 0.05 eV of their edge, and the model leaves that out.", "In this method a strain lowers the structure's energy, so it is mechanically unstable, and these values are for it undistorted."]}, "run_times": {"this_property": ["r²SCAN DFPT Γ-point phonons, permittivity and Born charges with their ground state (10 atoms, 5×5×5 k-mesh, further k-points of its own for the field's response): 23 s on 16 vCPUs (AMD EPYC).", "r²SCAN single point with band energies, 2 runs (10 atoms, 108 k-points): 9 s (bands at 197 k-points) and 14 s (bands at 393 k-points) on 16 vCPUs (AMD EPYC).", "r²SCAN single point with band energies, 4 runs (10 atoms, 108 k-points): from 7 s (bands at 1 k-point) to 9 s (bands at 23 k-points) on 4 vCPUs (AMD EPYC), summing to 31 s.", "Together these used 14 vCPU-minutes."]}}